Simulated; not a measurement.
{"formula": "Bi2Te2O5(TeO3)2", "space_group": "P2_1/c", "property": "band gap under pressure", "method": {"name": "r²SCAN, from cells of slightly less and more volume with the shape and atoms relaxed, at 0 K", "program": "dft", "known_error": "In our tests of r²SCAN on nine mostly stiff crystals without moments, the gap's dE/d ln V was on average 1.0 eV from the measured one and its dE/dP 7 meV per GPa, though a soft crystal's error per GPa can be many times that."}, "notes": ["The slopes leave out spin–orbit coupling, which can change them.", "The remaining notes are on the crystal's structure and ground state.", "Without spin–orbit coupling, the gap in r²SCAN of a compound of Pb, Bi or Po can be far wider than the real one, as it is in PbTe and Bi₂Te₃.", "With spin–orbit coupling a gap in r²SCAN is usually too narrow, so it needn't be nearer the real one than the gap without."], "caution": "Some of these results are doubtful; see the notes after them.", "values": {"gap_slope_with_pressure_meV_per_GPa": 6.0, "gap_slope_with_log_volume_eV": -0.24, "least_direct_gap_slope_with_log_volume_eV": 0.22, "hydrostatic_bulk_modulus_GPa": 39.9}, "structure": {"cell": {"a": 7.019, "b": 8.015, "c": 19.64, "beta": 105.76}, "sites": [["Bi", "4e", 0.143, 0.1183, 0.0778], ["Bi", "4e", 0.347, 0.6106, 0.915], ["Te", "4e", 0.0351, 0.1643, 0.2542], ["Te", "4e", 0.1827, 0.6431, 0.0722], ["Te", "4e", 0.3395, 0.1197, 0.926], ["Te", "4e", 0.4874, 0.0846, 0.7424], ["O", "4e", 0.0571, 0.6762, 0.9702], ["O", "4e", 0.0637, 0.6466, 0.3444], ["O", "4e", 0.0991, 0.0717, 0.958], ["O", "4e", 0.2062, 0.5226, 0.7666], ["O", "4e", 0.2077, 0.154, 0.7493], ["O", "4e", 0.2439, 0.169, 0.3925], ["O", "4e", 0.321, 0.6544, 0.5836], ["O", "4e", 0.3673, 0.519, 0.0373], ["O", "4e", 0.3856, 0.6033, 0.1885], ["O", "4e", 0.4616, 0.1724, 0.0218], ["O", "4e", 0.4765, 0.224, 0.6649]], "relaxed_in": "r²SCAN", "starting_structure": "a measured one from the Crystallography Open Database"}, "ground_state": {"method": "r²SCAN", "program": "dft", "energy_above_hull_meV_per_atom": 0, "band_gap_eV": 3.32, "band_gap_with_spin_orbit_eV": 3.05, "magnetic_order": "none"}, "notes_on_the_results": {"notes": ["With 2% less and more volume (steps of 0.02 in ln V), and the shape and atoms relaxed, the pressure changes by +0.87 and −0.73 GPa, which is a bulk modulus of 39.9 GPa. Each 1% of volume changes a by 0.27%, b by 0.34% and c by 0.44%, and the angles too.", "The r²SCAN gap changes by +4 meV when squeezed and by −6 meV when stretched, so dE/d ln V is −0.24 eV and dE/dP is 6.0 meV per GPa.", "The least direct gap changes by −5 meV when squeezed and by +3 meV when stretched, so its dE/d ln V is 0.22 eV and its dE/dP is −5.5 meV per GPa.", "A slope of under 1 eV in the volume is within the method's error, so even its sign is unsure.", "The remaining notes are on the crystal's structure and ground state.", "The ground state's band edges weren't searched for again with spin–orbit coupling, so its gap with that may be too wide."]}, "run_times": {"this_property": ["r²SCAN relaxation in a fixed cell, 9 runs (68 atoms, 40 k-points): from 1.7 min (5 steps) to 4.5 min (8 steps) on 16 vCPUs (AMD EPYC), summing to 26 min.", "r²SCAN single point with band energies, 3 runs (68 atoms, 12 k-points, bands at 34 k-points): 38 to 52 s each on 16 vCPUs (AMD EPYC), summing to 2.2 min.", "Together these used 7.6 vCPU-hours."]}}